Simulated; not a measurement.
{"formula": "Rb2KSbSe4", "space_group": "I-42m", "property": "spin–orbit splittings at the band edges", "method": {"name": "r²SCAN with spin–orbit coupling", "program": "dft", "known_error": "In our tests on 11 semiconductors with no atom heavier than tellurium, r²SCAN's split-off energies were typically 5% under the measured ones (in Carrier and Wei, arXiv:cond-mat/0403409), while its gaps are usually too narrow, and its spin splittings have had only one test against measurement (Sakano et al., arXiv:1205.3005)."}, "notes": ["The bands, and so the gap, were made self-consistent with spin–orbit coupling, with no atom moved.", "Coordinates of k are in the reciprocal axes of the conventional cell.", "The remaining notes are on the crystal's structure and ground state.", "The gap in r²SCAN+rVV10 is typically 20 to 30% too narrow, by our tests."], "values": {"r²SCAN_gap_without_the_coupling_eV": 1.87, "r²SCAN_gap_with_the_coupling_eV": 1.82, "valence_top_at": "zone-boundary point k = (1, 0, 0)", "conduction_bottom_at": "zone-boundary point k = (1, 0, 0)", "valence_split_off_energy_eV": 0.2, "valence_spin_splitting_meV": 0, "valence_spin_splitting_coefficient_α_eV_Å": 0.07, "conduction_spin_splitting_meV": 0, "conduction_spin_splitting_coefficient_α_eV_Å": "under 0.05"}, "structure": {"cell": {"a": 8.217, "c": 7.946}, "sites": [["Rb", "4c", 0, 0.5, 0], ["K", "2a", 0, 0, 0], ["Sb", "2b", 0, 0, 0.5], ["Se", "8i", 0.175, 0.175, 0.3157]], "relaxed_in": "r²SCAN+rVV10", "starting_structure": "a calculated one from the Alexandria database"}, "ground_state": {"method": "r²SCAN+rVV10", "program": "dft", "energy_above_hull_meV_per_atom": 8, "magnetic_order": "none"}, "notes_on_the_results": {"notes": ["Without the coupling, the valence edge at the zone-boundary point k = (1, 0, 0) has three levels within 61 meV. With it, the second pair of levels there lies 40 meV lower than the first, and the third 225 meV lower. That fits one threefold level which the crystal field has split, with a split-off energy of 198 meV, though the levels' orbitals weren't examined.", "Without the coupling, the conduction edge isn't a threefold level that lies clear of the other bands, so it gets no split-off energy.", "Spins at the valence edge: the band's two branches lie within 1 meV of each other. Near the zone-boundary point k = (1, 0, 0) they part by 2αk, with a linear coefficient α of 0.07 eV Å across [0 0 1] and next to nothing along it. The two branches carry next to no spin.", "Spins at the conduction edge: the band's two branches lie within 1 meV of each other. Near the zone-boundary point k = (1, 0, 0) they have no splitting that is linear in k, or one with a coefficient under 0.05 eV Å."]}, "run_times": {"this_property": ["r²SCAN single point, 2 runs (8 atoms): 8 s (32 k-points) and 16 s (192 k-points) on 4 vCPUs (Intel Xeon).", "r²SCAN single point with band energies, 2 runs (8 atoms, 32 k-points): 9 s (bands at 3 k-points) and 18 s (bands at 37 k-points) on 4 vCPUs (Intel Xeon).", "r²SCAN+SOC single point with band energies (8 atoms, 32 k-points, with a search for the band edges over many further k-points): 27 s on 16 vCPUs (Intel Xeon).", "Together these used 11 vCPU-minutes."]}}